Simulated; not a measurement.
{"formula": "Sr3Al3TaSi2O14", "space_group": "P321", "property": "vacancy", "of": {"defect": "Sr vacancy", "charge": 0}, "method": {"name": "r²SCAN supercell, relaxed in a fixed cell", "program": "dft", "known_error": "In 25 pure metals the vacancy's energy was 0.3 eV from the measured one on average and up to 1.1 eV off, and five vacancies other than O's in compounds with a gap were 0.2 to 1.1 eV too low; no alloy or metallic compound was checked, and of magnetic compounds only two oxides, whose O vacancies were 0.3 and 0.9 eV too high."}, "notes": ["It is in a supercell of 138 atoms that repeats every 10.0 Å.", "In the compound the chemical potential of Sr is at most its element's, and wherever it is lower, the vacancy costs less by as much.", "Only the neutral defect was calculated, though in a crystal with a gap a charged one may cost less.", "The values leave out spin–orbit coupling.", "The remaining notes are on the crystal's structure and ground state.", "In a wide-gap oxide of Ti, V, Nb, Ta, Mo or W, the gap in r²SCAN is typically 0 to 15% below the measured edge of absorption, by our tests."], "caution": "Some of these results are doubtful; see the notes after them.", "values": {"formation_energy_with_its_atom_put_in_its_element_eV": 11.25, "element_as": "fcc Sr (space group Fm-3m, ferromagnetic in r²SCAN, unlike the real metal; the moments lower that metal by about 8 meV per Sr atom)", "change_of_net_moment_muB": 0.0}, "structure": {"cell": {"a": 8.234, "c": 5.006}, "sites": [["Sr", "3e", 0.4263, 0, 0], ["Al", "3f", 0.742, 0, 0.5], ["Ta", "1a", 0, 0, 0], ["Si", "2d", "1/3", "2/3", 0.4711], ["O", "2d", "1/3", "2/3", 0.79], ["O", "6g", 0.1032, 0.2231, 0.7638], ["O", "6g", 0.1651, 0.694, 0.3415]], "relaxed_in": "r²SCAN", "starting_structure": "a calculated one from the Materials Cloud three-dimensional crystals database, as copied in the data set Massive Atomic Diversity"}, "ground_state": {"method": "r²SCAN", "program": "dft", "energy_above_hull_meV_per_atom": 0, "magnetic_order": "none"}, "notes_on_the_results": {"notes": ["Those differ slightly, which adds to the error of any difference between the runs, and can by itself fail a check.", "With no atom moved, it would take 12.56 eV in a run without spin, and perhaps far less with spin.", "Relaxing moves the nearest atoms: 8 O by between 0.82 Å inwards and 0.47 Å outwards. That counts only the distance from the site, and the whole move is up to 1.81 Å. The distances that shorten by 0.4 Å or more, to under 3.6 Å, are 1 Al–O from 3.42 to 1.78 Å, 1 O–O from 3.15 to 1.48 Å, 1 Al–O from 2.92 to 2.10 Å, 1 O–Sr from 3.82 to 3.36 Å, 1 O–Sr from 4.31 to 3.46 Å, 1 Al–Al from 3.68 to 3.25 Å and 13 more, which may include new bonds. Further out, 1 Si and 1 O move by 0.7 to 2.1 Å.", "The crystal's gap in r²SCAN is 5.29 eV, and the vacancy leaves 2.0 empty states in it, about 4.8 eV above the valence band. Its filled levels lie up to about 0.2 eV above the valence band.", "One Sr lies 9.6 Å away, about as far as the supercell reaches, yet its bond to one O, which is 7.8 Å from the defect, goes from 2.91 to 2.76 Å. So the distortion may be that of the defect and its copies together, and a lone one's may differ. A learned potential (PET-OMat) gave DFT its first guess, and found no other low minimum by pushing the atoms around this vacancy. Four further starting structures for DFT had a new bond between two of the vacancy's anions. One of those gave the lowest form. Also relaxed: the same site from its first guess, 0.03 eV higher (its largest move is O's 0.33 Å); the same site from a starting structure with bonded anions, 1.70 eV higher (its largest move is O's 1.45 Å, its shortest new contact is O–O at 1.58 Å and its highest filled level lies about 0.6 eV above the valence band); the same site from a starting structure with bonded anions, 2.07 eV higher (its largest move is O's 0.87 Å, its shortest new contact is O–O at 1.50 Å and its highest filled level lies about 0.4 eV above the valence band)."]}, "run_times": {"this_property": ["The learned potential PET-OMat, relaxations of a supercell with a vacancy (137 atoms, 1 defect position): 3.6 min on 16 vCPUs (AMD EPYC).", "r²SCAN relaxation in a fixed cell, 9 runs (2×2×2 k-mesh): from 65 s (137 atoms, 6 steps) to 4.3 min (137 atoms, 21 steps) on 16 vCPUs (AMD EPYC), summing to 25 min.", "r²SCAN single point, 17 runs (137 atoms): from 35 s (2×2×2 k-mesh) to 2.1 min (2×2×2 k-mesh, spin-polarised) on 16 vCPUs (AMD EPYC), summing to 24 min.", "r²SCAN single point, 2 runs (23 atoms): 13 s (48 k-points) and 18 s (72 k-points) on 4 vCPUs (AMD EPYC).", "r²SCAN single point, 3 runs (137 atoms, 2×2×2 k-mesh, spin-polarised): 8.6 to 11 min each on 16 vCPUs (AMD EPYC), summing to 29 min.", "Together these used 22 vCPU-hours.", "Its runs, timed or not, include those on the perfect crystal, but not any shared ones behind its element's energy."]}}